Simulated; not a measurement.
{"formula": "Cs2CoU3O12", "space_group": "R-3m", "property": "effective masses", "method": {"name": "r²SCAN+U without spin–orbit coupling or phonons, as the bare bands' conductivity masses, averaged over each edge's carriers at 300 K", "program": "The DFT code and BoltzTraP2 26.3.1", "known_error": "We have no test on magnets or on bands as narrow as its electrons', whose masses depend strongly on the functional and the U, and whose real carriers often hop as small polarons."}, "notes": ["A carrier's mass is the harmonic mean over directions.", "The distance to the next band is the least at one k-point, among the states within 0.1 eV of the edge.", "The masses are averaged over magnetic domains.", "The moments are held in their order, which a real crystal may have lost at 300 K. Another order, even of nearly the same energy, can halve or double a heavy mass.", "Values are capped at 50 mₑ. A heavier mass is only rough, and the interpolation's noise can make it far too light.", "These masses can depend strongly on the U, and with the same U two codes differed by a quarter in one of our tests. Real carriers in such a crystal may hop as small polarons, which are left out.", "In reality an actinide's 5f bands are much changed by spin–orbit coupling and by correlation, which are left out, so the figures for any edge that is made of them are only a rough guide.", "The remaining notes are on the crystal's structure and ground state.", "In our tests on oxides, the gap in r²SCAN with a U missed measured ones by 0.5 eV on average, and was about as often too wide as too narrow.", "With spin–orbit coupling a gap in r²SCAN+U is usually too narrow, so it needn't be nearer the real one than the gap without.", "r²SCAN+U can choose the wrong magnetic order, or give one to a crystal that really has none."], "caution": "Some of these results are doubtful; see the notes after them.", "values": {"electron_mass_mₑ": 25, "electron_masses_by_direction_mₑ": {"in the ab plane": 18, "along c": "over 50"}, "electron_density_of_states_mass_mₑ": 13, "effective_density_of_conduction_states_at_300_K_per_cm3": 1.2e+21, "distance_to_the_next_conduction_band_of_its_spin_eV": 0.0, "hole_mass_mₑ": 2.6, "hole_masses_by_direction_mₑ": {"in the ab plane": 8.8, "along c": 1.1}, "hole_density_of_states_mass_mₑ": 5.5, "effective_density_of_valence_states_at_300_K_per_cm3": 3.2e+20, "distance_to_the_next_valence_band_of_its_spin_eV": 0.02}, "structure": {"cell": {"a": 7.841, "c": 17.358}, "sites": [["Cs", "6c", 0, 0, 0.372], ["Co", "3a", 0, 0, 0], ["U", "9d", 0.5, 0, 0.5], ["O", "18h", 0.1139, 0.8861, 0.9399], ["O", "18h", 0.1272, 0.8728, 0.1991]], "relaxed_in": "r²SCAN+U (U = 2.3 eV on Co and 1 eV on uranium)", "starting_structure": "a calculated one from the Alexandria database"}, "ground_state": {"method": "r²SCAN+U", "program": "dft", "energy_above_hull_meV_per_atom": 65, "magnetic_order": "antiferromagnetic"}, "notes_on_the_results": {"notes": ["Electrons: 17.6 mₑ in the ab plane and 160 along c, with a harmonic mean of 25.0. Their density-of-states mass, with all bands and valleys, is 13.4 mₑ. At the edge's own wavevector, the next band of its spin lies 0.06 eV higher. Among the states within 0.1 eV of the edge, that vertical distance falls to zero.", "The gap of these bands, 1.36 eV, is well under HSE06's, 2.28, but HSE06 can overstate the gaps of such compounds, so either may be the nearer.", "The magnetic cell is twice as large as the crystal's primitive cell. That folds the bands, so the next band can be the same one, brought from another wavevector.", "The remaining notes are on the crystal's structure and ground state.", "The spins lie 7.3 Å or more apart and hardly couple, so they would be paramagnetic at all but the lowest temperatures.", "The ground state's band edges weren't searched for again with spin–orbit coupling, so its gap with that may be too wide."]}, "run_times": {"this_property": ["r²SCAN+U single point with band energies, 8 runs (36 atoms, 75 k-points, spin-polarised): from 4.5 min (bands at 32 k-points) to 14 min (bands at 261 k-points) on 16 vCPUs (Intel Xeon), summing to 61 min.", "BoltzTraP2, band interpolation and Boltzmann transport (36 atoms, 22 bands, 515 irreducible k-points): 17 s on 4 vCPUs (Intel Xeon).", "Together these used 16 vCPU-hours."]}}